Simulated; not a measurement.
{"formula": "K3ScCr2S6", "space_group": "C2/m", "property": "band gap", "method": {"name": "HSE06, without phonons or spin–orbit coupling", "program": "dft", "known_error": "In our tests on 44 magnetic insulators of 3d metals, HSE06 missed the measured gap, mostly an edge of absorption, by 0.7 eV on average, and was usually too wide."}, "notes": ["The least direct gap is taken within one spin.", "HSE06's band edges were sought on its k-mesh, at points where the ground state's bands lie at or near their edges, and where its own levels pointed to a narrower gap. So a place that symmetry doesn't fix is usually taken from those bands, and is only rough.", "HSE06 can open a false gap in a magnetic chalcogenide, pnictide or intermetallic compound of V, Cr, Fe, Co or Ni that is really a metal, or make a real gap far too wide: in one of our tests three times the measured one.", "Excitations within a partly filled d shell can absorb light far below this gap.", "Coordinates of k are in the reciprocal axes of the conventional cell.", "The remaining notes are on the crystal's structure and ground state.", "r²SCAN can choose the wrong magnetic order, or give one to a crystal that really has none."], "caution": "The crystal's structure or ground state is in some doubt; see the notes after the results.", "values": {"band_gap_eV": 2.59, "gap_type": "indirect", "valence_top_at": "Γ", "conduction_bottom_at": "near k = (0.25, 1, 0.25)", "least_direct_gap_eV": 2.82, "least_direct_gap_at": "near k = (0, 0.07, 0)"}, "structure": {"cell": {"a": 6.406, "b": 11.095, "c": 7.492, "beta": 106.6}, "sites": [["K", "2a", 0, 0, 0], ["K", "4g", 0, 0.337, 0], ["Sc", "2d", 0, 0.5, 0.5], ["Cr", "4h", 0, 0.1668, 0.5], ["S", "4i", 0.2135, 0, 0.6832], ["S", "8j", 0.2354, 0.3261, 0.6843]], "relaxed_in": "r²SCAN", "starting_structure": "a calculated one from the Alexandria database"}, "ground_state": {"method": "r²SCAN", "program": "dft", "energy_above_hull_meV_per_atom": 19, "band_gap_eV": 1.92, "magnetic_order": "ferromagnetic", "kind_of_order_is_decided_in_this_method": false}, "notes_on_the_results": {"notes": ["Both edges belong to the majority spin.", "The remaining notes are on the crystal's structure and ground state.", "The magnetic order is undecided, since the lowest states are too close to rank with confidence.", "The gap depends on the order: in r²SCAN and on the same k-points, another state, with opposed spins and no net moment, has a gap that is 0.09 eV wider."]}, "run_times": {"this_property": ["HSE06 single point with band energies (12 atoms, 30 k-points, bands at 11 k-points, spin-polarised): 41 s on 16 vCPUs (Intel Xeon)."]}}